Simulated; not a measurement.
{"formula": "ZnIn", "space_group": "P2_1/m", "property": "orbital make-up of the electronic states", "method": {"name": "r²SCAN, with Löwdin's projections of the states", "program": "our DFT code", "known_error": "In our tests on 61 crystals, our DFT code and VASP agreed within 0.05 eV on a centre and 1 point on a share nine times in ten, but another choice of orbitals often changes a share by 10 to 60% of itself, and typically moves a centre by 0.1 eV, or by 0.3 for an early metal's d and 0.7 for a metal's p."}, "notes": ["Our DFT code projects the states on free atoms' orbitals, made orthogonal by Löwdin's method, and our own script averages over energy, so counts and shares are approximate.", "A shell's centre is the mean energy of the middle 80% of its filled states, over all its element's atoms, and its marks are the means around their 10% and 90% points. Its count includes its share of the bonds, so a formally empty shell has one too.", "In our tests against measurement (in arXiv:1505.05245 and arXiv:2007.11150), r²SCAN put the d states of Zn and Cd 1.6 to 3.2 eV too high.", "Energies are from the Fermi level, and states are counted down to −17 eV. A shell may have gaps between its marks, so its centre is a mean and needn't be a level. Weight in a distant band can pull a mark far out, and the centre too.", "Densities of states are of both spins, and are converged to about 5%, except beside narrow peaks and in dips. Those at the Fermi level are averaged over about 0.1 eV, so beside a steep edge they take in its tail.", "The rest of the states lies in shells that aren't named, such as most elements' outer s, or in no orbital, as between the atoms. Most metals' empty p shells aren't projected on, so their neighbours' counts and shares take in part of that weight.", "These states are calculated without spin–orbit coupling, which would split In 5p."], "structure": {"cell": {"a": 4.183, "b": 4.271, "c": 5.088, "beta": 113.92}, "sites": [["Zn", "2e", 0.0746, 0.25, 0.1514], ["In", "2e", 0.3656, 0.25, 0.7284]], "relaxed_in": "r²SCAN", "starting_structure": "a calculated one from the Alexandria database"}, "values": {"filled_shells": {"Zn 3d": {"electrons_per_atom": 10.0, "centre_eV": -7.77, "lower_mark_eV": -8.1, "upper_mark_eV": -7.4}, "In 5s": {"electrons_per_atom": 1.5, "centre_eV": -5.09, "lower_mark_eV": -8.7, "upper_mark_eV": -1.4}, "In 5p": {"electrons_per_atom": 2.4, "centre_eV": -3.37, "lower_mark_eV": -7.9, "upper_mark_eV": -0.6}}, "states_at_the_fermi_level_per_eV_per_atom": 0.31, "mean_states_per_eV_per_atom_in_ranges_from_the_fermi_level": {"−1.5 to 0 eV": 0.36, "−0.3 to 0 eV": 0.32, "0 to 0.3 eV": 0.3, "0 to 1.5 eV": 0.31}, "shares_at_the_fermi_level_percent": {"In 5p": 56, "In 5s": 15, "Zn 3d": 1, "the rest": 27}, "states_at_the_fermi_level_per_eV_per_atom_of_its_element": {"Zn 3d": 0.008, "In 5s": 0.095, "In 5p": 0.35}}, "ground_state": {"method": "r²SCAN", "program": "our DFT code", "energy_above_hull_meV_per_atom": 48, "magnetic_order": "none"}, "notes_on_the_results": {"notes": ["Within 1.5 eV of the Fermi level the density of states, per eV and atom and averaged over about 0.1 eV, is highest (0.39) at −1.20 eV. Within 1.5 eV of the Fermi level it is lowest (0.29) at +0.35 eV.", "The remaining notes are on the crystal's structure and ground state.", "The crystal's structure is within 0.1 Å of space group Cmcm.", "Another structure of this formula, one from OQMD in space group P6_3/mmc, lies 25 meV per atom below the crystal."]}, "run_times": {"this_property": ["Our DFT code, r²SCAN single point with density of states (4 atoms, 576 k-points, 3,570-point k-mesh for the density of states): 22 s on 16 vCPUs (Intel Xeon)."]}}